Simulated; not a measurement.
{"formula": "SrAg2Sn2", "space_group": "P4/nmm", "property": "relaxed structure and formation energy", "method": {"name": "r²SCAN", "program": "dft", "known_error": "On alloys and other crystals with few anions or none in our tests, it missed measured formation enthalpies by 0.05 eV per atom and volumes by 1.5% on average. Its competing phases and elements may have used any of our builds. Put on one zero, their energies agreed within 0.13 meV per atom in nine of ten, but about one magnetic run in fifty ended in another state."}, "notes": ["A learned potential took the relaxation's first steps, and DFT finished it. No distortion of lower symmetry was looked for, except any that an order of spins or orbitals brings, so the crystal may be unstable against one.", "The values with spin–orbit coupling rest on a further run, with no atom moved. All the others leave it out.", "The hull is built from a list of measured and predicted phases of these elements, in the same method. Most of those were relaxed by a learned potential and then loosely by DFT, which in a few left the potential's cell as it was.", "In our tests the cohesive energies of 22 transition metals missed by 0.4 eV per atom on average, and a compound carries its elements' errors in proportion.", "The states at the Fermi level are averaged over about 0.1 eV.", "A label such as Ag1 counts that element's sites, in the structure's order.", "The formation energy is relative to fcc Sr (ferromagnetic in r²SCAN, unlike the real metal; the moments lower that metal by about 8 meV per Sr atom), fcc Ag and grey Sn.", "r²SCAN puts grey tin, the reference for Sn, about 0.1 eV per atom too far below white tin, the metal (against the real difference in Mehl et al., arXiv:2010.07168). So a metal's formation energy can be about 0.1 eV too high for each Sn atom, as our fit to measured intermetallics also finds, with a wide scatter. That changes its energy above the hull only where elemental Sn is a competing phase."], "values": {"formation_energy_eV_per_atom": -0.36, "energy_above_hull_meV_per_atom": 21, "cohesive_energy_eV_per_atom": 3.17, "band_gap_eV": 0.0, "states_at_fermi_level_per_eV_per_atom": 0.39, "unenhanced_sommerfeld_coefficient_mJ_per_K2_per_mol_of_atoms": 0.93, "density_g_per_cm3": 7.04, "volume_Å3_per_atom": 25.51, "magnetic_order": "none", "formation_energy_with_spin_orbit_eV_per_atom": -0.36, "band_gap_with_spin_orbit_eV": 0.0, "states_at_fermi_level_with_spin_orbit_per_eV_per_atom": 0.39, "dimensions_of_bonding": 3, "is_polar": false, "nearest_neighbours_Å": {"Ag–Sn": 2.7, "Sr–Sn": 3.55}, "neighbours": {"Sr": "8 Sn (4 at 3.55 and 4 at 3.82 Å) and 8 Ag (4 at 3.59 and 4 at 3.67 Å) [1 more Sn at 4.34 Å]", "Ag1": "4 Sn at 2.78 Å, 4 Ag at 3.30 Å and 4 Sr at 3.67 Å", "Ag2": "5 Sn (1 at 2.70 and 4 at 2.84 Å) and 4 Sr at 3.59 Å", "Sn1": "4 Ag at 2.84 Å, 4 Sn at 3.30 Å and 4 Sr at 3.82 Å [distorted cuboctahedron]", "Sn2": "5 Ag (1 at 2.70 and 4 at 2.78 Å) and 4 Sr at 3.55 Å"}, "lowest_mixture_of_other_formulas": [{"formula": "SrAgSn2", "space_group": "Cmcm", "share_of_atoms": 0.8, "formation_energy_eV_per_atom": -0.459, "structure_is_by_analogy": true}, {"formula": "Ag", "share_of_atoms": 0.2}], "energy_above_that_mixture_meV_per_atom": 8}, "measured": ["Measured on SrAg2Sn2 (I4/mmm): volume 25.58 Å³/atom (diffraction)."], "structure": {"origin_choice": 2, "cell": {"a": 4.671, "c": 11.689}, "sites": [["Sr", "2c", 0.25, 0.25, 0.2417], ["Ag", "2a", 0.75, 0.25, 0], ["Ag", "2c", 0.25, 0.25, 0.6389], ["Sn", "2b", 0.75, 0.25, 0.5], ["Sn", "2c", 0.25, 0.25, 0.8703]], "relaxed_in": "r²SCAN", "before_relaxation": {"source": "a calculated one from the Open Quantum Materials Database", "space_group": "P4/nmm", "origin_choice": 2, "cell": {"a": 4.715, "c": 11.609}, "sites": [["Sr", "2c", 0.25, 0.25, 0.2408], ["Ag", "2a", 0.75, 0.25, 0], ["Ag", "2c", 0.25, 0.25, 0.6382], ["Sn", "2b", 0.75, 0.25, 0.5], ["Sn", "2c", 0.25, 0.25, 0.8702]]}}, "notes_on_the_results": {"notes": ["The crystal lies 21 meV per atom above another structure of this formula, a measured one (COD 7209363) in space group I4/mmm. That structure has a formation energy of −0.381 eV per atom and 25.7 Å³ per atom, and is listed with 5 atoms in its primitive cell. On its own mesh of k-points, that structure's gap is zero in r²SCAN.", "The relaxed crystal is itself among the listed phases, one built by analogy with a form of SrAu₂Sn₂.", "No lower state came from starting with parallel spins."]}, "run_times": {"relaxation_and_ground_state": ["The learned potential PET-MAD, first guess at the structure, which DFT may not use (10 atoms): 16 s on 4 vCPUs (AMD EPYC).", "r²SCAN single point, 5 runs (10 atoms): from 10 s (128 k-points, light settings) to 24 s (384 k-points) on 4 vCPUs (Intel Xeon), summing to 86 s.", "r²SCAN relaxation (10 atoms, 144 k-points, 5 steps): 25 s on 4 vCPUs (Intel Xeon).", "r²SCAN single point with band energies (10 atoms, 196 k-points, bands at 101 k-points): 23 s on 16 vCPUs (Intel Xeon).", "r²SCAN single point with density of states (10 atoms, 72 k-points, 576-point k-mesh for the density of states): 25 s on 4 vCPUs (Intel Xeon).", "r²SCAN+SOC single point with density of states (10 atoms, 72 k-points, 576-point k-mesh for the density of states): 35 s on 16 vCPUs (Intel Xeon).", "Together these used 26 vCPU-minutes."]}}